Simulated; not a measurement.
{"formula": "Sr3PuN4", "space_group": "Fmm2", "property": "electric field gradients and quadrupole couplings", "method": {"name": "r²SCAN", "program": "dft", "known_error": "In our tests on 74 crystals, none a known magnet or with a U, 83 quadrupole couplings lay typically 10% from the measured ones, but small ones can be far off, and in four salts with nearly degenerate d orbitals Fe's Mössbauer splittings were mostly 1.6 to 3 times too large."}, "notes": ["The gradients are for atoms at rest. Vzz is the tensor's principal value of largest size. A coupling is the size of eQVzz/h, for the isotope's tabulated quadrupole moment Q (Stone, IAEA, INDC(NDS)-0833, 2021). A site's number counts its element's sites in the structure's order.", "Spin–orbit coupling is left out, which can move the gradients at and beside Pu. In our tests it moved some heavy elements' by next to nothing, and Bi's in Bi₂Se₃ by over half.", "The gradients are those of the magnetic state, whose order, uneven filling of the orbitals or slight distortion can give a site a gradient or an asymmetry that the structure's symmetry forbids. Where it makes a site's atoms differ, the largest is given. An NQR line leaves out the hyperfine field of that order, which would split it.", "The remaining notes are on the crystal's structure and ground state.", "A partly filled 5f shell has several states in r²SCAN, and a calculation can end in one that is up to 0.1 eV per atom above the lowest, with another gap and another ranking of the magnetic orders.", "r²SCAN puts the filled 5f levels of plutonium too high and the empty ones too low, so the real gap may be much wider than r²SCAN's.", "With spin–orbit coupling a gap in r²SCAN is usually too narrow, so it needn't be nearer the real one than the gap without.", "r²SCAN can choose the wrong magnetic order, or give one to a crystal that really has none."], "caution": "Some of these results are doubtful; see the notes after them.", "structure": {"cell": {"a": 7.369, "b": 10.206, "c": 7.447}, "sites": [["Sr", "4a", 0, 0, 0], ["Sr", "8b", 0.25, 0.25, 0.2448], ["Pu", "4a", 0, 0, 0.481], ["N", "8c", 0, 0.1927, 0.4957], ["N", "8d", 0.2216, 0, 0.2856]], "relaxed_in": "r²SCAN", "starting_structure": "a calculated one, made by putting other elements into a structure from the Materials Project or the Crystallography Open Database and relaxing it with the learned potential PET-OMat"}, "values": {"sites": {"Sr1": {"Vzz_1e21_V_per_m2": 17.7, "asymmetry": 0.18, "isotope": "87Sr", "quadrupole_coupling_size_MHz": 131, "highest_NQR_line_MHz": 21.8}, "Sr2": {"Vzz_1e21_V_per_m2": -8.52, "asymmetry": 0.11, "isotope": "87Sr", "quadrupole_coupling_size_MHz": 62.9, "highest_NQR_line_MHz": 10.5}, "Pu": {"Vzz_1e21_V_per_m2": null}, "N1": {"Vzz_1e21_V_per_m2": 1.19, "asymmetry": 0.25, "Vzz_axis": "at 21° to its shortest bond (to Pu)", "isotope": "14N", "quadrupole_coupling_size_MHz": 0.586, "highest_NQR_line_MHz": 0.476}, "N2": {"Vzz_1e21_V_per_m2": 0.78, "asymmetry": 0.52, "Vzz_axis": "at 64° to its shortest bond (to Pu)", "isotope": "14N", "quadrupole_coupling_size_MHz": 0.388, "highest_NQR_line_MHz": 0.341}}}, "ground_state": {"method": "r²SCAN", "program": "dft", "energy_above_hull_meV_per_atom": 3, "magnetic_order": "ferromagnetic"}, "notes_on_the_results": {"notes": ["In 10²¹ V/m², Vzz comes out as −24.3 (asymmetry 0.94) at Pu. That isn't given as a value, since the f shell may be partly filled, and this calculation can't be relied on for which of its orbitals are filled.", "By Löwdin's projections, N1's p orbital along the axis of Vzz holds 1.25 electrons, and the two across it 1.34 each on average; N2's p orbital along the axis of Vzz holds 1.33 electrons, and the two across it 1.36 each on average. These counts move charge from anions to cations, so they compare only between sites with like neighbours, and to about 0.03 electron. In our tests an imbalance of under 0.2 electron followed the gradient poorly.", "Where the asymmetry is near 1, Vzz's sign and axis say little.", "The remaining notes are on the crystal's structure and ground state.", "The ground state's moments on plutonium are the spins alone, without the orbital moments that spin–orbit coupling brings. The real moments on plutonium, and their order, may be quite different, or they may vanish."]}, "run_times": {"this_property": ["r²SCAN single point with electric field gradients (8 atoms, 8×8×8 k-mesh, spin-polarised): 28 s on 16 vCPUs (Intel Xeon).", "r²SCAN single point (8 atoms, 8×8×8 k-mesh, spin-polarised): 21 s on 16 vCPUs (AMD EPYC).", "Together these used 13 vCPU-minutes."]}}